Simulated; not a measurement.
{"formula": "Y6RhSe5", "space_group": "C2/m", "property": "orbital make-up of the electronic states", "method": {"name": "r²SCAN, with Löwdin's projections of the states", "program": "our DFT code", "known_error": "In our tests on 61 crystals, our DFT code and VASP agreed within 0.05 eV on a centre and 1 point on a share nine times in ten, but another choice of orbitals often changes a share by 10 to 60% of itself, and typically moves a centre by 0.1 eV, or by 0.3 for an early metal's d and 0.7 for a metal's p."}, "notes": ["Our DFT code projects the states on free atoms' orbitals, made orthogonal by Löwdin's method, and our own script averages over energy, so counts and shares are approximate.", "A shell's centre is the mean energy of the middle 80% of its filled states, over all its element's atoms, and its marks are the means around their 10% and 90% points. Its count includes its share of the bonds, so a formally empty shell has one too.", "Energies are from the Fermi level, and states are counted down to −12 eV, or −17 for Y 4d and Se 4p. A shell may have gaps between its marks, so its centre is a mean and needn't be a level. Weight in a distant band can pull a mark far out, and the centre too.", "Densities of states are of both spins, and are converged to about 5%, except beside narrow peaks and in dips. Those at the Fermi level are averaged over about 0.1 eV, so beside a steep edge they take in its tail.", "The rest of the states lies in shells that aren't named, such as most elements' outer s, or in no orbital, as between the atoms. Most metals' empty p shells aren't projected on, so their neighbours' counts and shares take in part of that weight.", "The d shell of Y is wide enough to take in part of the neighbours' states, so its weight in the filled states and at the Fermi level can be too high.", "These states are calculated without spin–orbit coupling, which would split Se 4p."], "caution": "The crystal's structure or ground state is in some doubt; see the notes after the results.", "structure": {"cell": {"a": 7.119, "b": 12.319, "c": 7.084, "beta": 109.66}, "sites": [["Y", "4i", 0.2343, 0, 0.7595], ["Y", "8j", 0.2341, 0.1569, 0.2348], ["Rh", "2a", 0, 0, 0], ["Se", "2d", 0, 0.5, 0.5], ["Se", "4g", 0, 0.3346, 0], ["Se", "4h", 0, 0.1759, 0.5]], "relaxed_in": "r²SCAN", "starting_structure": "a calculated one from the Alexandria database"}, "values": {"filled_shells": {"Y 4d": {"electrons_per_atom": 2.1, "centre_eV": null, "lower_mark_eV": null, "upper_mark_eV": -0.2}, "Rh 4d": {"electrons_per_atom": 8.3, "centre_eV": -2.68, "lower_mark_eV": -3.1, "upper_mark_eV": -2.5}, "Se 4p": {"electrons_per_atom": 4.7, "centre_eV": -4.71, "lower_mark_eV": -5.8, "upper_mark_eV": -3.6}}, "states_at_the_fermi_level_per_eV_per_atom": 0.57, "mean_states_per_eV_per_atom_in_ranges_from_the_fermi_level": {"−1.5 to 0 eV": 0.28, "−0.3 to 0 eV": 0.74, "0 to 0.3 eV": 0.35, "0 to 1.5 eV": 0.44}, "shares_at_the_fermi_level_percent": {"Y 4d": 77, "Se 4p": 6, "Rh 4d": 3, "the rest": 14}, "states_at_the_fermi_level_per_eV_per_atom_of_its_element": {"Y 4d": 0.88, "Rh 4d": 0.24, "Se 4p": 0.076}}, "ground_state": {"method": "r²SCAN", "program": "our DFT code", "energy_above_hull_meV_per_atom": 0, "magnetic_order": "ferromagnetic", "kind_of_order_is_decided_in_this_method": false}, "notes_on_the_results": {"notes": ["Part of Y 4d lies far down, among the s bands, which pull its lower mark down to −9.1 eV, and can pull its centre too, which comes out at −3.12 eV, so neither is given as a value.", "Within 1.5 eV of the Fermi level the density of states, per eV and atom and averaged over about 0.1 eV, is highest (0.78) at −0.20 eV. It stays above half of that from −0.58 to +0.13 eV. Unaveraged, it is under 0.002, as in a gap or a very light band, from about −2.02 to −0.77 eV.", "The remaining notes are on the crystal's structure and ground state.", "The magnetic order is undecided, since a rougher run with opposed spins, which are slight within the atomic spheres, ended near or below parallel spins and wasn't followed up. DFT often gives a metal weak moments that the real one lacks, so this one's may not be real."]}, "run_times": {"this_property": ["Our DFT code, r²SCAN single point with density of states, 2 runs (12 atoms, 1,210-point k-mesh for the density of states, spin-polarised): 2.4 min (6×6×6 k-mesh) and 3.9 min (648 k-points) on 16 vCPUs (AMD EPYC)."]}}